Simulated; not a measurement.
{"material": "Ag₃Sb on ZnO(000-1)", "family": "contacts to zinc oxide and gallium oxide", "design": {"semiconductor": "ZnO", "face": "(000-1)", "contact": "Ag3Sb"}, "name": "Ag₃Sb on ZnO(000-1)", "semiconductor": "ZnO", "semiconductor_face": "(000-1)", "contact": "Ag3Sb", "contact_structure": "relaxed from COD 1510041", "contact_space_group": "Pmmn", "spin": "none, so any magnetic order is left out", "terminating_element": null, "segregated_element": null, "method": "Periodic cells of alternating semiconductor and contact, each with two interfaces and its own orientation of the contact, which takes the strain. The learned potential PET-MAD chose each cell's endings and arrangement. Our DFT code then relaxed all but the semiconductor's middle in r²SCAN (PAW, 480 eV). A barrier joins r²SCAN's Fermi level to the bulk's HSE06 band edges through the electrostatic potential in that middle, with spin–orbit coupling in the valence edge. It is the named face's, and the interface energy is the mean of that face's and the opposite one's. The interface energy is against the bulk semiconductor and the strained contact, whose strain energy is the learned potential's, at the chemical potentials given, which are in the middle of any range that is left free, and against the pure element for any added atoms. That with no reservoir has each cell at the potentials that favour it least, of those that the two crystals allow. A relaxation has settled once its forces are under 0.12 eV/Å and the next step promises under 0.03 eV, or once they are under 0.35 eV/Å and two steps have gained under 0.03 eV.", "check_against_measurements": {"summary": "This method failed its comparison with measurements on such contacts. Against published electron barriers of 28 contacts on ZnO and β-Ga₂O₃, it was 0.57 eV off (root mean square), and 0.28 eV too low on average. The difference between two contacts was 0.75 eV off, which is worse than the 0.25 eV of predicting none, as it makes barriers vary with the metal far more than measured ones do. Compounds and interface energies are unchecked. That comparison came before the search was made to favour stoichiometric faces, and a rerun of most of its cases was still worse than predicting none. The calculated gaps of ZnO and β-Ga₂O₃ are only 2.50 and 4.19 eV, against a measured 3.35 (as quoted in Allen's thesis, University of Canterbury, 2008) and 4.88 (as quoted by Mock et al., Physical Review B 96, 245205, 2017), so hole barriers are probably too low. So these values are this method's, and aren't known to be a real contact's.", "properties": {}}, "notes": ["on this polar face the barrier is rough, as the potential's slope in the semiconductor's middle is followed in a straight line to the face", "every interface is clean and at 0 K; the search lets the outer 3 to 4 Å of each crystal mix, which for a reactive metal can take up most or all of the contact, as that may be only 11 Å thick", "the search is short and can miss the lowest arrangement, and the barriers have no image lowering or band bending", "the k-mesh is shifted to leave out the zone's centre, so states at a band's very edge aren't sampled; a negative barrier means that the Fermi level lies in the band, and its size is rough", "VASP supplied the band edges' small steps from the k-mesh to the true extrema, and the spin–orbit shift", "in choosing the cells, any more or less O than a stoichiometric face has was priced at whichever end of the semiconductor's range of chemical potentials favours it least", "the search could add or remove outer atoms, so the element that meets the contact needn't be the one that usually ends this face"], "electron_barrier_eV": 1.02, "hole_barrier_eV": 1.48, "hse06_band_gap_eV": 2.5, "interface_energy_J_per_m2": 1.05, "interface_energy_with_no_reservoir_J_per_m2": 1.05, "values_are": "means over the cells", "cells_without_a_result": 0, "barrier_standard_error_eV": 0.19, "barrier_standard_error_is": "from the 0.27 eV by which such a contact's cells usually scatter", "chemical_potentials_against_the_elements_eV": {"Zn": -1.64, "O": -1.64, "Ag": 0.04, "Sb": 0.04}, "cells": [{"contact_face": "(010)", "contact_strains_percent": [5.6, -0.5], "area_angstrom2": 54.5, "formula": "Ag34O54Sb10Zn54", "electron_barrier_eV": 1.07, "hole_barrier_eV": 1.43, "interface_energy_J_per_m2": 1.07, "rough_electron_barrier_at_the_opposite_face_eV": -0.65, "k_mesh": [6, 4, 1], "largest_force_eV_per_angstrom": 0.072, "relaxation_settled": true, "thickest_mixed_layer_angstrom": 0.0, "contact_atoms": 44, "contact_atoms_over_3.6_angstrom_from_the_semiconductors": 29, "structure_from_the_learned_potential": {"lattice_angstrom": [[4.858, 2.805, 0.0], [-4.858, 8.415, 0.0], [-1.711, 0.189, 39.813]], "species": ["Ag", "Ag", "Ag", "Ag", "Ag", "Ag", "Ag", "Ag", "Sb", "Ag", "Ag", "Sb", "Zn", "Zn", "Zn", "Zn", "Zn", "Zn", "O", "O", "O", "O", "O", "O", "Zn", "Zn", "Zn", "Zn", "Zn", "Zn", "O", "O", "O", "O", "O", "O", "Zn", "Zn", "Zn", "Zn", "Zn", "Zn", "O", "O", "O", "O", "O", "O", "Zn", "Zn", "Zn", "Zn", "Zn", "Zn", "O", "O", "O", "O", "O", "O", "Zn", "Zn", "Zn", "Zn", "Zn", "Zn", "O", "O", "O", "O", "O", "O", "Zn", "Zn", "Zn", "Zn", "Zn", "Zn", "O", "O", "O", "O", "O", "O", "Zn", "Zn", "Zn", "Zn", "Zn", "Zn", "O", "O", "O", "O", "O", "O", "Zn", "Zn", "Zn", "Zn", "Zn", "Zn", "O", "O", "O", "O", "O", "O", "Zn", "Zn", "Zn", "Zn", "Zn", "Zn", "O", "O", "O", "O", "O", "O", "Ag", "Ag", "Ag", "Ag", "Sb", "Sb", "Ag", "Ag", "Ag", "Ag", "Ag", "Ag", "Ag", "Ag", "Sb", "Sb", "Ag", "Ag", "Ag", "Ag", "Sb", "Sb", "Ag", "Ag", "Ag", "Ag", "Ag", "Ag", "Ag", "Ag", "Sb", "Sb"], "cartesian_positions_angstrom": [[-4.401, 7.462, -15.936], [0.265, 7.394, -15.746], [2.79, 3.146, -15.648], [-2.037, 3.302, -15.728], [-2.182, 7.14, -14.148], [0.295, 2.862, -14.143], [0.188, 5.68, -13.446], [-2.254, 9.886, -13.177], [-4.672, 8.527, -13.357], [0.141, 8.464, -13.102], [2.546, 4.31, -13.069], [-2.189, 4.346, -13.05], [1.613, 8.392, -10.687], [3.202, 5.634, -10.715], [0.023, 0.019, -10.68], [-0.017, 5.6, -10.676], [-1.594, 8.438, -10.894], [1.642, 2.83, -10.844], [-1.636, 6.586, -10.164], [0.014, 9.353, -10.104], [3.245, 3.766, -10.105], [0.01, 3.712, -10.141], [1.571, 6.531, -10.02], [-3.19, 9.385, -10.143], [-0.002, 9.354, -8.101], [1.608, 6.546, -8.036], [3.238, 3.748, -8.099], [-1.626, 6.567, -8.134], [0.006, 3.731, -8.12], [-3.217, 9.366, -8.138], [1.622, 2.812, -7.518], [-1.617, 8.421, -7.518], [-0.029, 5.601, -7.522], [0.016, 11.236, -7.538], [1.626, 8.433, -7.512], [3.247, 5.615, -7.506], [-3.238, 5.619, -5.514], [-1.62, 8.419, -5.52], [-1.616, 2.806, -5.508], [-0.01, 5.608, -5.521], [0.005, 0.006, -5.533], [1.62, 2.806, -5.52], [-0.002, 9.357, -4.92], [1.62, 0.939, -4.918], [1.616, 6.548, -4.924], [-1.619, 6.551, -4.915], [3.241, 3.739, -4.92], [0.003, 3.742, -4.916], [0.0, 9.35, -2.929], [1.619, 0.935, -2.929], [1.619, 6.545, -2.929], [-1.619, 6.545, -2.929], [3.239, 3.74, -2.929], [0.0, 3.74, -2.929], [-3.239, 5.61, -2.296], [-1.619, 8.415, -2.296], [-1.619, 2.805, -2.296], [0.0, 5.61, -2.296], [0.0, 0.0, -2.296], [1.619, 2.805, -2.296], [-3.239, 5.61, -0.316], [-1.619, 8.415, -0.316], [-1.619, 2.805, -0.316], [0.0, 5.61, -0.316], [0.0, 0.0, -0.316], [1.619, 2.805, -0.316], [0.0, 9.35, 0.316], [1.619, 0.935, 0.316], [1.619, 6.545, 0.316], [-1.619, 6.545, 0.316], [3.239, 3.74, 0.316], [0.0, 3.74, 0.316], [0.0, 9.35, 2.296], [1.619, 0.935, 2.296], [1.619, 6.545, 2.296], [-1.619, 6.545, 2.296], [3.239, 3.74, 2.296], [0.0, 3.74, 2.296], [-3.239, 5.61, 2.929], [-1.619, 8.415, 2.929], [-1.619, 2.805, 2.929], [0.0, 5.61, 2.929], [0.0, 0.0, 2.929], [1.619, 2.805, 2.929], [-3.24, 5.598, 4.912], [-1.619, 8.416, 4.908], [-1.629, 2.794, 4.912], [-0.0, 5.606, 4.913], [-0.002, -0.0, 4.905], [1.62, 2.804, 4.917], [0.002, 9.351, 5.528], [1.618, 0.93, 5.528], [1.617, 6.539, 5.541], [-1.623, 6.547, 5.518], [3.243, 3.732, 5.544], [-0.008, 3.733, 5.516], [0.016, 9.367, 7.504], [1.613, 0.924, 7.507], [-1.623, 6.553, 7.494], [-0.041, 3.72, 7.498], [1.618, 6.519, 7.536], [3.257, 3.724, 7.536], [1.602, 2.801, 8.076], [-1.602, 8.428, 8.117], [-0.026, 5.593, 8.098], [-3.237, 5.609, 8.118], [3.229, 5.585, 8.16], [-4.838, 8.405, 8.193], [-1.615, 8.444, 10.076], [1.569, 2.839, 10.038], [-0.071, 5.562, 10.078], [-3.165, 5.566, 10.088], [0.042, 0.085, 10.201], [3.192, 5.519, 10.192], [-0.055, 3.712, 10.702], [-1.629, 6.591, 10.693], [1.563, 6.514, 10.612], [3.212, 3.649, 10.728], [-3.174, 9.395, 10.751], [0.067, 9.351, 10.833], [2.543, 2.14, 12.583], [-1.959, 7.31, 12.855], [0.833, 6.37, 12.72], [-0.003, 3.509, 12.931], [0.219, 9.113, 12.93], [2.685, 4.608, 13.947], [0.686, 0.503, 14.035], [-2.213, 4.911, 14.37], [3.174, 1.905, 15.287], [0.335, 2.991, 15.617], [0.432, 5.936, 15.386], [-1.96, 7.5, 15.622], [2.698, 4.49, 16.741], [0.508, 8.704, 16.602], [0.892, 0.543, 17.017], [-1.547, 4.818, 17.138], [0.643, 3.232, 18.478], [-1.75, 7.455, 18.458], [3.339, 1.93, 18.163], [0.85, 6.21, 18.292], [3.028, 4.633, 19.662], [0.643, 8.822, 19.723], [1.187, 0.753, 19.967], [-1.257, 4.954, 20.106], [3.594, 2.175, 21.037], [1.151, 6.334, 21.195], [0.928, 3.394, 21.35], [-1.52, 7.654, 21.292], [3.276, 4.74, 22.758], [0.895, 8.9, 22.745], [1.196, 0.674, 22.854], [-1.189, 4.858, 22.999]]}, "structure_relaxed_in_r2scan": {"lattice_angstrom": [[4.858, 2.805, 0.0], [-4.858, 8.415, 0.0], [-1.507, -0.066, 40.023]], "species": ["Ag", "Ag", "Ag", "Ag", "Ag", "Ag", "Ag", "Ag", "Sb", "Ag", "Ag", "Sb", "Zn", "Zn", "Zn", "Zn", "Zn", "Zn", "O", "O", "O", "O", "O", "O", "Zn", "Zn", "Zn", "Zn", "Zn", "Zn", "O", "O", "O", "O", "O", "O", "Zn", "Zn", "Zn", "Zn", "Zn", "Zn", "O", "O", "O", "O", "O", "O", "Zn", "Zn", "Zn", "Zn", "Zn", "Zn", "O", "O", "O", "O", "O", "O", "Zn", "Zn", "Zn", "Zn", "Zn", "Zn", "O", "O", "O", "O", "O", "O", "Zn", "Zn", "Zn", "Zn", "Zn", "Zn", "O", "O", "O", "O", "O", "O", "Zn", "Zn", "Zn", "Zn", "Zn", "Zn", "O", "O", "O", "O", "O", "O", "Zn", "Zn", "Zn", "Zn", "Zn", "Zn", "O", "O", "O", "O", "O", "O", "Zn", "Zn", "Zn", "Zn", "Zn", "Zn", "O", "O", "O", "O", "O", "O", "Ag", "Ag", "Ag", "Ag", "Sb", "Sb", "Ag", "Ag", "Ag", "Ag", "Ag", "Ag", "Ag", "Ag", "Sb", "Sb", "Ag", "Ag", "Ag", "Ag", "Sb", "Sb", "Ag", "Ag", "Ag", "Ag", "Ag", "Ag", "Ag", "Ag", "Sb", "Sb"], "cartesian_positions_angstrom": [[-4.545, 7.58, -15.93], [-0.016, 7.54, -15.977], [2.535, 3.246, -15.811], [-2.255, 3.373, -15.721], [-2.199, 7.123, -14.136], [0.25, 2.77, -14.124], [0.259, 5.637, -13.892], [-2.188, 9.876, -13.177], [-4.592, 8.467, -13.272], [0.234, 8.398, -13.264], [2.58, 4.272, -13.178], [-2.05, 4.314, -12.988], [1.606, 8.372, -10.771], [3.227, 5.611, -10.758], [0.061, 0.004, -10.633], [-0.02, 5.572, -10.61], [-1.561, 8.42, -10.894], [1.686, 2.833, -10.842], [-1.633, 6.567, -10.174], [0.03, 9.324, -10.091], [3.277, 3.762, -10.086], [0.05, 3.692, -10.13], [1.573, 6.512, -10.034], [-3.143, 9.388, -10.134], [0.009, 9.337, -8.106], [1.619, 6.541, -8.06], [3.247, 3.746, -8.1], [-1.628, 6.56, -8.15], [0.019, 3.716, -8.121], [-3.197, 9.365, -8.142], [1.636, 2.805, -7.499], [-1.607, 8.409, -7.504], [-0.024, 5.595, -7.527], [0.03, 11.227, -7.538], [1.636, 8.422, -7.502], [3.252, 5.613, -7.497], [-3.232, 5.615, -5.513], [-1.614, 8.415, -5.516], [-1.612, 2.806, -5.507], [-0.006, 5.608, -5.53], [0.012, 0.003, -5.539], [1.627, 2.804, -5.511], [0.004, 9.357, -4.918], [1.625, 0.935, -4.914], [1.617, 6.544, -4.922], [-1.614, 6.547, -4.911], [3.252, 3.738, -4.917], [0.008, 3.743, -4.913], [0.0, 9.35, -2.929], [1.619, 0.935, -2.929], [1.619, 6.545, -2.929], [-1.619, 6.545, -2.929], [3.239, 3.74, -2.929], [0.0, 3.74, -2.929], [-3.239, 5.61, -2.296], [-1.619, 8.415, -2.296], [-1.619, 2.805, -2.296], [0.0, 5.61, -2.296], [0.0, 0.0, -2.296], [1.619, 2.805, -2.296], [-3.239, 5.61, -0.316], [-1.619, 8.415, -0.316], [-1.619, 2.805, -0.316], [0.0, 5.61, -0.316], [0.0, 0.0, -0.316], [1.619, 2.805, -0.316], [0.0, 9.35, 0.316], [1.619, 0.935, 0.316], [1.619, 6.545, 0.316], [-1.619, 6.545, 0.316], [3.239, 3.74, 0.316], [0.0, 3.74, 0.316], [0.0, 9.35, 2.296], [1.619, 0.935, 2.296], [1.619, 6.545, 2.296], [-1.619, 6.545, 2.296], [3.239, 3.74, 2.296], [0.0, 3.74, 2.296], [-3.239, 5.61, 2.929], [-1.619, 8.415, 2.929], [-1.619, 2.805, 2.929], [0.0, 5.61, 2.929], [0.0, 0.0, 2.929], [1.619, 2.805, 2.929], [-3.238, 5.6, 4.912], [-1.617, 8.418, 4.906], [-1.626, 2.792, 4.912], [0.001, 5.606, 4.912], [-0.0, 0.002, 4.905], [1.623, 2.806, 4.916], [0.003, 9.353, 5.516], [1.62, 0.931, 5.518], [1.62, 6.538, 5.527], [-1.621, 6.548, 5.506], [3.245, 3.731, 5.539], [-0.006, 3.733, 5.505], [0.01, 9.368, 7.49], [1.612, 0.929, 7.494], [-1.619, 6.554, 7.482], [-0.037, 3.72, 7.487], [1.617, 6.514, 7.519], [3.252, 3.72, 7.532], [1.599, 2.8, 8.074], [-1.606, 8.429, 8.102], [-0.025, 5.591, 8.083], [-3.24, 5.606, 8.08], [3.229, 5.584, 8.138], [-4.835, 8.404, 8.174], [-1.64, 8.435, 10.058], [1.562, 2.843, 10.041], [-0.068, 5.561, 10.065], [-3.168, 5.562, 10.037], [0.037, 0.089, 10.174], [3.195, 5.513, 10.16], [-0.064, 3.714, 10.708], [-1.635, 6.577, 10.667], [1.568, 6.515, 10.588], [3.212, 3.649, 10.699], [-3.185, 9.395, 10.761], [0.059, 9.344, 10.768], [2.51, 2.12, 12.607], [-1.931, 7.194, 12.854], [0.95, 6.421, 12.716], [-0.083, 3.461, 12.934], [0.173, 9.14, 12.853], [2.607, 4.551, 13.967], [0.727, 0.449, 14.13], [-2.28, 4.918, 14.51], [3.237, 1.887, 15.363], [0.491, 3.049, 15.644], [0.408, 5.969, 15.388], [-1.954, 7.519, 15.65], [2.81, 4.61, 16.809], [0.503, 8.697, 16.561], [0.861, 0.587, 17.064], [-1.507, 4.827, 17.19], [0.72, 3.309, 18.482], [-1.716, 7.542, 18.443], [3.328, 1.997, 18.302], [0.865, 6.27, 18.363], [3.002, 4.685, 19.831], [0.617, 8.866, 19.844], [1.167, 0.82, 20.02], [-1.258, 5.009, 20.111], [3.59, 2.207, 21.18], [1.107, 6.382, 21.285], [0.925, 3.444, 21.4], [-1.557, 7.691, 21.296], [3.258, 4.652, 23.019], [0.898, 8.78, 22.956], [1.172, 0.634, 22.925], [-1.21, 4.796, 23.006]]}}, {"contact_face": "(001)", "contact_strains_percent": [-0.5, -6.5], "area_angstrom2": 54.5, "formula": "Ag36O54Sb12Zn54", "electron_barrier_eV": 0.96, "hole_barrier_eV": 1.53, "interface_energy_J_per_m2": 1.02, "rough_electron_barrier_at_the_opposite_face_eV": -0.61, "k_mesh": [6, 4, 1], "largest_force_eV_per_angstrom": 0.078, "relaxation_settled": true, "thickest_mixed_layer_angstrom": 0.0, "contact_atoms": 48, "contact_atoms_over_3.6_angstrom_from_the_semiconductors": 35, "structure_from_the_learned_potential": {"lattice_angstrom": [[4.858, 2.805, 0.0], [-4.858, 8.415, 0.0], [0.327, 1.085, 40.729]], "species": ["Ag", "Ag", "Ag", "Ag", "Ag", "Ag", "Ag", "Ag", "Ag", "Ag", "Sb", "Sb", "Zn", "Zn", "Zn", "Zn", "Zn", "O", "Zn", "O", "O", "O", "O", "O", "Zn", "Zn", "Zn", "Zn", "Zn", "Zn", "O", "O", "O", "O", "O", "O", "Zn", "Zn", "Zn", "Zn", "Zn", "Zn", "O", "O", "O", "O", "O", "O", "Zn", "Zn", "Zn", "Zn", "Zn", "Zn", "O", "O", "O", "O", "O", "O", "Zn", "Zn", "Zn", "Zn", "Zn", "Zn", "O", "O", "O", "O", "O", "O", "Zn", "Zn", "Zn", "Zn", "Zn", "Zn", "O", "O", "O", "O", "O", "O", "Zn", "Zn", "Zn", "Zn", "Zn", "Zn", "O", "O", "O", "O", "O", "O", "Zn", "Zn", "Zn", "Zn", "Zn", "Zn", "O", "O", "O", "O", "O", "O", "Zn", "Zn", "Zn", "Zn", "Zn", "Zn", "O", "O", "O", "O", "O", "O", "Sb", "Sb", "Ag", "Ag", "Ag", "Ag", "Ag", "Ag", "Ag", "Ag", "Ag", "Ag", "Ag", "Ag", "Sb", "Sb", "Sb", "Sb", "Ag", "Ag", "Ag", "Ag", "Ag", "Ag", "Ag", "Ag", "Ag", "Ag", "Ag", "Ag", "Sb", "Sb", "Sb", "Sb", "Ag", "Ag"], "cartesian_positions_angstrom": [[0.149, 10.346, -15.725], [0.153, 4.74, -15.683], [2.548, 6.187, -15.728], [-2.301, 8.994, -15.682], [1.37, 2.671, -13.712], [3.831, 4.093, -13.924], [-1.094, 6.859, -13.93], [1.362, 8.277, -13.693], [-3.498, 8.255, -13.1], [-1.088, 4.082, -13.101], [-1.078, 9.696, -13.056], [1.372, 5.451, -13.056], [3.207, 5.621, -10.713], [-0.012, 11.2, -10.71], [-1.606, 8.438, -10.67], [0.019, 5.624, -10.671], [1.586, 2.795, -10.825], [-1.596, 6.568, -10.138], [-3.192, 5.646, -10.881], [3.207, 3.731, -10.182], [-3.265, 9.366, -10.114], [-0.008, 3.724, -10.116], [0.06, 9.331, -10.072], [1.625, 6.621, -10.072], [3.228, 3.74, -8.14], [-3.246, 9.359, -8.096], [-0.001, 3.738, -8.098], [-1.62, 6.551, -8.111], [0.023, 9.346, -8.08], [1.623, 6.575, -8.081], [1.622, 2.814, -7.523], [-3.218, 5.628, -7.482], [0.002, 5.614, -7.531], [-1.62, 8.424, -7.53], [-0.012, 0.012, -7.532], [-1.62, 2.798, -7.532], [-3.234, 5.615, -5.49], [-1.62, 8.419, -5.524], [-1.619, 2.802, -5.526], [0.0, 5.611, -5.525], [-0.005, 0.006, -5.526], [1.62, 2.808, -5.517], [-0.003, 9.357, -4.921], [1.618, 0.938, -4.925], [1.621, 6.543, -4.921], [-1.61, 6.553, -4.917], [3.237, 3.742, -4.92], [-0.002, 3.742, -4.925], [0.0, 9.35, -2.929], [1.619, 0.935, -2.929], [1.619, 6.545, -2.929], [-1.619, 6.545, -2.929], [3.239, 3.74, -2.929], [0.0, 3.74, -2.929], [-3.239, 5.61, -2.296], [-1.619, 8.415, -2.296], [-1.619, 2.805, -2.296], [0.0, 5.61, -2.296], [0.0, 0.0, -2.296], [1.619, 2.805, -2.296], [-3.239, 5.61, -0.316], [-1.619, 8.415, -0.316], [-1.619, 2.805, -0.316], [0.0, 5.61, -0.316], [0.0, 0.0, -0.316], [1.619, 2.805, -0.316], [0.0, 9.35, 0.316], [1.619, 0.935, 0.316], [1.619, 6.545, 0.316], [-1.619, 6.545, 0.316], [3.239, 3.74, 0.316], [0.0, 3.74, 0.316], [0.0, 9.35, 2.296], [1.619, 0.935, 2.296], [1.619, 6.545, 2.296], [-1.619, 6.545, 2.296], [3.239, 3.74, 2.296], [0.0, 3.74, 2.296], [-3.239, 5.61, 2.929], [-1.619, 8.415, 2.929], [-1.619, 2.805, 2.929], [0.0, 5.61, 2.929], [0.0, 0.0, 2.929], [1.619, 2.805, 2.929], [-3.24, 5.6, 4.911], [-1.619, 8.41, 4.914], [-1.625, 2.803, 4.911], [-0.001, 5.605, 4.902], [-0.0, -0.004, 4.903], [1.618, 2.802, 4.914], [0.003, 9.348, 5.528], [1.618, 0.931, 5.528], [1.611, 6.537, 5.545], [-1.618, 6.536, 5.533], [3.242, 3.739, 5.528], [-0.004, 3.741, 5.533], [-1.611, 6.517, 7.51], [-0.014, 3.749, 7.511], [3.264, 3.736, 7.51], [0.015, 9.362, 7.51], [1.596, 6.524, 7.528], [-3.257, 9.332, 7.509], [-1.61, 8.399, 8.079], [1.617, 2.811, 8.078], [-0.002, 11.212, 8.166], [-3.234, 5.597, 8.13], [-1.623, 2.806, 8.131], [-0.014, 5.595, 8.219], [1.695, 2.773, 10.032], [-1.602, 8.478, 10.034], [1.576, 8.343, 10.105], [3.164, 5.594, 10.106], [0.015, 11.218, 10.205], [0.037, 5.62, 10.214], [-3.208, 9.358, 10.656], [1.622, 6.537, 10.779], [0.007, 9.324, 10.715], [3.23, 3.745, 10.718], [-1.659, 6.568, 10.766], [0.011, 3.678, 10.766], [-2.009, 6.982, 12.814], [0.198, 3.163, 12.811], [0.3, 8.565, 12.941], [2.72, 4.374, 12.944], [-4.812, 8.425, 13.798], [-2.438, 9.797, 12.921], [-2.128, 4.367, 13.886], [0.311, 5.776, 13.907], [-3.248, 6.531, 15.662], [1.616, 3.772, 15.61], [-0.815, 2.315, 15.658], [-0.771, 7.908, 15.608], [1.721, 0.979, 15.823], [-0.831, 5.114, 16.546], [4.061, 2.329, 16.565], [1.607, 6.522, 16.634], [0.46, 3.004, 18.468], [-2.008, 7.278, 18.469], [2.877, 4.424, 18.527], [0.428, 8.665, 18.53], [0.433, 0.232, 19.431], [-1.98, 4.443, 19.426], [2.863, 1.629, 19.456], [0.432, 5.842, 19.427], [-0.78, 2.336, 21.178], [-3.21, 6.536, 21.167], [1.652, 3.746, 21.166], [-0.774, 7.938, 21.186], [1.65, 0.932, 22.066], [-0.773, 5.139, 22.058], [4.082, 2.333, 22.167], [1.658, 6.541, 22.16], [0.472, 3.047, 24.102], [-1.976, 7.242, 24.096], [2.898, 4.451, 24.116], [0.451, 8.647, 24.118]]}, "structure_relaxed_in_r2scan": {"lattice_angstrom": [[4.858, 2.805, 0.0], [-4.858, 8.415, 0.0], [0.3, 1.08, 40.897]], "species": ["Ag", "Ag", "Ag", "Ag", "Ag", "Ag", "Ag", "Ag", "Ag", "Ag", "Sb", "Sb", "Zn", "Zn", "Zn", "Zn", "Zn", "O", "Zn", "O", "O", "O", "O", "O", "Zn", "Zn", "Zn", "Zn", "Zn", "Zn", "O", "O", "O", "O", "O", "O", "Zn", "Zn", "Zn", "Zn", "Zn", "Zn", "O", "O", "O", "O", "O", "O", "Zn", "Zn", "Zn", "Zn", "Zn", "Zn", "O", "O", "O", "O", "O", "O", "Zn", "Zn", "Zn", "Zn", "Zn", "Zn", "O", "O", "O", "O", "O", "O", "Zn", "Zn", "Zn", "Zn", "Zn", "Zn", "O", "O", "O", "O", "O", "O", "Zn", "Zn", "Zn", "Zn", "Zn", "Zn", "O", "O", "O", "O", "O", "O", "Zn", "Zn", "Zn", "Zn", "Zn", "Zn", "O", "O", "O", "O", "O", "O", "Zn", "Zn", "Zn", "Zn", "Zn", "Zn", "O", "O", "O", "O", "O", "O", "Sb", "Sb", "Ag", "Ag", "Ag", "Ag", "Ag", "Ag", "Ag", "Ag", "Ag", "Ag", "Ag", "Ag", "Sb", "Sb", "Sb", "Sb", "Ag", "Ag", "Ag", "Ag", "Ag", "Ag", "Ag", "Ag", "Ag", "Ag", "Ag", "Ag", "Sb", "Sb", "Sb", "Sb", "Ag", "Ag"], "cartesian_positions_angstrom": [[0.17, 10.361, -15.825], [0.152, 4.736, -15.747], [2.574, 6.198, -15.791], [-2.305, 8.987, -15.783], [1.346, 2.651, -13.671], [3.825, 4.078, -14.022], [-1.109, 6.841, -13.974], [1.358, 8.262, -13.589], [-3.52, 8.231, -13.137], [-1.11, 4.059, -13.135], [-1.108, 9.698, -13.091], [1.372, 5.41, -13.065], [3.18, 5.61, -10.692], [-0.034, 11.177, -10.699], [-1.583, 8.454, -10.692], [0.049, 5.632, -10.68], [1.572, 2.784, -10.864], [-1.575, 6.578, -10.142], [-3.176, 5.651, -10.902], [3.193, 3.717, -10.164], [-3.277, 9.352, -10.135], [-0.022, 3.714, -10.13], [0.084, 9.323, -10.051], [1.636, 6.642, -10.043], [3.22, 3.732, -8.144], [-3.249, 9.355, -8.129], [-0.003, 3.733, -8.125], [-1.619, 6.55, -8.136], [0.031, 9.34, -8.083], [1.624, 6.583, -8.076], [1.614, 2.804, -7.518], [-3.209, 5.632, -7.459], [0.0, 5.608, -7.527], [-1.624, 8.423, -7.528], [-0.013, 0.01, -7.526], [-1.62, 2.792, -7.524], [-3.229, 5.618, -5.482], [-1.621, 8.419, -5.531], [-1.616, 2.801, -5.528], [0.001, 5.61, -5.53], [-0.003, 0.007, -5.53], [1.619, 2.806, -5.524], [-0.004, 9.358, -4.918], [1.618, 0.936, -4.921], [1.623, 6.541, -4.919], [-1.604, 6.556, -4.911], [3.237, 3.74, -4.918], [-0.001, 3.741, -4.921], [0.0, 9.35, -2.929], [1.619, 0.935, -2.929], [1.619, 6.545, -2.929], [-1.619, 6.545, -2.929], [3.239, 3.74, -2.929], [0.0, 3.74, -2.929], [-3.239, 5.61, -2.296], [-1.619, 8.415, -2.296], [-1.619, 2.805, -2.296], [0.0, 5.61, -2.296], [0.0, 0.0, -2.296], [1.619, 2.805, -2.296], [-3.239, 5.61, -0.316], [-1.619, 8.415, -0.316], [-1.619, 2.805, -0.316], [0.0, 5.61, -0.316], [0.0, 0.0, -0.316], [1.619, 2.805, -0.316], [0.0, 9.35, 0.316], [1.619, 0.935, 0.316], [1.619, 6.545, 0.316], [-1.619, 6.545, 0.316], [3.239, 3.74, 0.316], [0.0, 3.74, 0.316], [0.0, 9.35, 2.296], [1.619, 0.935, 2.296], [1.619, 6.545, 2.296], [-1.619, 6.545, 2.296], [3.239, 3.74, 2.296], [0.0, 3.74, 2.296], [-3.239, 5.61, 2.929], [-1.619, 8.415, 2.929], [-1.619, 2.805, 2.929], [0.0, 5.61, 2.929], [0.0, 0.0, 2.929], [1.619, 2.805, 2.929], [-3.237, 5.6, 4.909], [-1.619, 8.411, 4.916], [-1.624, 2.807, 4.909], [0.004, 5.609, 4.9], [0.003, -0.001, 4.903], [1.62, 2.802, 4.916], [0.007, 9.348, 5.508], [1.619, 0.931, 5.518], [1.614, 6.538, 5.538], [-1.615, 6.534, 5.516], [3.244, 3.742, 5.508], [-0.004, 3.744, 5.516], [-1.612, 6.515, 7.491], [-0.017, 3.752, 7.491], [3.267, 3.741, 7.487], [0.02, 9.365, 7.486], [1.597, 6.526, 7.519], [-3.257, 9.333, 7.506], [-1.603, 8.396, 8.039], [1.617, 2.819, 8.039], [-0.008, 11.209, 8.14], [-3.234, 5.599, 8.11], [-1.621, 2.806, 8.111], [-0.015, 5.594, 8.192], [1.696, 2.796, 9.989], [-1.581, 8.472, 9.988], [1.577, 8.352, 10.084], [3.17, 5.592, 10.085], [0.004, 11.214, 10.18], [0.04, 5.624, 10.183], [-3.206, 9.359, 10.546], [1.624, 6.54, 10.742], [0.006, 9.328, 10.716], [3.23, 3.744, 10.716], [-1.649, 6.572, 10.731], [0.017, 3.687, 10.734], [-1.951, 6.95, 12.791], [0.198, 3.227, 12.791], [0.332, 8.571, 12.944], [2.746, 4.391, 12.949], [-4.922, 8.359, 13.891], [-2.582, 9.713, 12.767], [-2.113, 4.376, 14.001], [0.344, 5.792, 13.944], [-3.227, 6.559, 15.705], [1.62, 3.81, 15.674], [-0.78, 2.318, 15.701], [-0.734, 7.891, 15.669], [1.787, 1.016, 15.606], [-0.82, 5.123, 16.494], [4.064, 2.331, 16.643], [1.626, 6.531, 16.829], [0.454, 3.01, 18.554], [-2.019, 7.276, 18.552], [2.882, 4.409, 18.576], [0.41, 8.675, 18.583], [0.432, 0.239, 19.503], [-1.985, 4.437, 19.523], [2.852, 1.622, 19.529], [0.408, 5.841, 19.52], [-0.8, 2.341, 21.258], [-3.223, 6.518, 21.232], [1.656, 3.765, 21.228], [-0.765, 7.935, 21.261], [1.64, 0.929, 22.047], [-0.786, 5.139, 22.051], [4.074, 2.326, 22.333], [1.642, 6.545, 22.397], [0.448, 3.043, 24.232], [-1.989, 7.245, 24.231], [2.868, 4.442, 24.273], [0.453, 8.649, 24.337]]}}], "run_times": ["structure search with the learned potential PET-MAD, 2 runs (152 to 156 atoms): 494 to 605 s each on 16 vCPUs (AMD EPYC, Intel Xeon).", "r²SCAN relaxation in our DFT code, 2 runs (152 to 156 atoms): 178 to 304 s each on 16 vCPUs (Intel Xeon).", "r²SCAN single point in our DFT code (152 atoms): 2,542 s on 16 vCPUs (Intel Xeon).", "r²SCAN single point in our DFT code (156 atoms): 552 s on 16 vCPUs (Intel Xeon)."]}